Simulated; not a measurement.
{"formula": "BaNb2F11", "space_group": "Ibam", "property": "magnetic moments under pressure", "method": {"name": "r²SCAN, from cells of slightly less and more volume with the shape and atoms relaxed, at 0 K", "program": "dft", "known_error": "In our tests of r²SCAN on three strongly magnetic metals, the net moment's fall with pressure was within 12% of the measured one in two of them, but three times too small in YFe₂, and in 29 crystals whose d ln m/d ln V was 1 or more, another meta-GGA found no magnetic order in half, and typically differed by a factor of two in the rest."}, "notes": ["The remaining notes are on the crystal's structure and ground state.", "Without a U, r²SCAN can turn an insulating oxide or halide with moments into a metal.", "r²SCAN can give a metal moments that are too large, or that the real one lacks, and can choose the wrong order."], "caution": "Some of these results are doubtful; see the notes after them.", "values": {"log_moment_slope_with_log_volume": 0.02, "hydrostatic_bulk_modulus_GPa": 52.9}, "structure": {"cell": {"a": 7.696, "b": 10.136, "c": 12.106}, "sites": [["Ba", "4a", 0, 0, 0.25], ["Nb", "8j", 0.1287, 0.3211, 0], ["F", "4d", 0.5, 0, 0], ["F", "8j", 0.1379, 0.7161, 0], ["F", "16k", 0.0948, 0.1978, 0.1205], ["F", "16k", 0.247, 0.0769, 0.3896]], "relaxed_in": "r²SCAN", "starting_structure": "a calculated one from the Alexandria database"}, "ground_state": {"method": "r²SCAN", "program": "dft", "energy_above_hull_meV_per_atom": 51, "magnetic_order": "ferromagnetic", "kind_of_order_is_decided_in_this_method": false}, "notes_on_the_results": {"notes": ["With 2% less and more volume (steps of 0.02 in ln V), and the shape and atoms relaxed, in the same magnetic order, the pressure changes by +1.10 and −1.02 GPa, which is a bulk modulus of 52.9 GPa. Each 1% of volume changes a by 0.19%, b by 0.15% and c by 0.67%.", "The integral of the spin density's size, which is 0.08 μB per atom, changes by −0.04% when squeezed and by +0.04% when stretched, so d ln m/d ln V is 0.02. The net moment doesn't change.", "Its elastic constants didn't settle whether the structure is mechanically stable, and these results are for it with its symmetry kept.", "The remaining notes are on the crystal's structure and ground state.", "The magnetic order is undecided, since the lowest states are too close to rank with confidence."]}, "run_times": {"this_property": ["r²SCAN relaxation in a fixed cell, 8 runs (28 atoms, 240 k-points, spin-polarised): from 52 s (3 steps) to 2.0 min (5 steps) on 16 vCPUs (AMD EPYC), summing to 11 min."]}}